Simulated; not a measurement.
{"title": "Electromigration: the electrons' wind on Si as it jumps into a vacancy of Mo5Si3", "method": "Plane-wave PAW DFT, at 570 eV with a Fermi–Dirac smearing of 0.1 eV and no spin–orbit coupling, in a cell of 128 sites at the cold lattice. r²SCAN relaxed this named jump's ends, from shaken starts, and its path, by a nudged elastic band of five images that also tried three routes to the side, and searched its start and top for lower electronic states. Other routes through the crystal weren't searched here. On a spline through that band, and with no further relaxation, 9 images (half of them by symmetry) gave self-consistent Hamiltonians on 4×4×4 k-points, which the program projected on s, p and d orbitals on 2×2×2. The highest energy is that of a parabola through the top three. The wind is from our own script, and not from that program. It sets each Hamiltonian into the infinite crystal, solves for the scattered waves at the Fermi level (broadened by 0.06 eV) to all orders, fills them as a current would with one relaxation time for all, and sums their work on the atom and its yielding neighbours. Between images it interpolates the Hamiltonians by a cubic, and takes more points of that wherever the force peaks. PBEsol, RPBE and LAK take the same path, scaled to each one's own volume of the crystal, and start from the same spin state. This is a jump in the bulk, whereas atoms in a thin line mostly move along its boundaries and faces. LAK's energies aren't given.", "our tests": "From cells of 64 sites to ones of 108 or 125, r²SCAN's K changed by 1 to 11% for the own atoms of Al, Cu and Mo, by 9 µΩ·cm (over half of a value near zero) for Rh's, and by 40% for Ni in NiAl. From about 100 sites to twice as many, it changed by 7% for that jump and by 4% for one of Al in CuAl2. Twice as many images changed it by 2% or less for Mn in Cu and Nb in Al3Nb, by 3 and 12 µΩ·cm (17% and nearly all, of values near zero) for Ir in IrAl and Rh in RhSi, and by 6 to 48% for Co in Cu, Rh, Ir, W and Co2Si, whose electronic state seems to switch on the way. A band of 11 images changed it by at most 5% in five crooked jumps, and twice the broadening raised Mo's by 11%. On unrelaxed jumps in PBEsol, a rough second route through the program's own linear response gave the force at the top within about 15% in Cu and Al and 35% in Mo. The single relaxation time is untested, and matters most where electrons and holes nearly cancel.", "lab check": "This method missed its lab check. Against 14 firmly measured effective charges times resistivities, nearly all in noble or simple metals, the main method had the wrong sign in 1 (sodium, whose cold cell distorted), and erred by a factor of 1.7 on average, with a wrong sign counted as tenfold. Against 14 less certain ones it had the wrong sign in 4, and the factor was 3.3. In transition metals its sign was wrong in 3 of 4. Most measurements include the direct force, and laboratories differ severalfold. We found none for Ru, Mo, Rh, Ir, W or a compound.", "host": {"formula": "Mo5Si3", "structure": "W5Si3 type", "space group": "I4/mcm (140)", "a, b and c in r²SCAN, Å": [9.641, 9.641, 4.896]}, "jump": {"sites": "from the Si site 4a to another", "length, Å": 2.45, "in units of a, b and c": [0.0, 0.0, -0.5], "its path, in r²SCAN": "With its copies this jump leads only along chains."}, "result": {"about": "K is the current's work over the whole jump, divided by the jump's length, the charge e and the current density. It's negative where the atom is pushed along the electrons' flow, towards the anode, and K over the metal's resistivity is the wind's part of this jump's effective charge Z*. The field's direct force isn't in it. An element's measured Z* combines all the jumps that carry it through the crystal, and a solute's also has the flow of vacancies around it.", "the wind's coefficient K, in µΩ·cm, for a current along the jump": {"r²SCAN": 6, "PBEsol": 3, "RPBE": 3, "LAK": 10}, "K with the Fermi level 0.05 eV lower and higher, in r²SCAN": [-1, 10], "direction": "The direction is uncertain, as a value lies within 20 µΩ·cm of zero or changes sign with the Fermi level. K's real sign may be the opposite, since this method often had the wrong sign against the few, uncertain measurements in transition metals.", "the size of its mean force at 10 MA/cm², in r²SCAN, eV/µm": 0.006, "the highest energy over the start, with no current, eV": {"r²SCAN": 0.98, "PBEsol": 0.92, "RPBE": 0.84}, "rates": {"about": "The common logarithm of (kT/h) exp(−E/kT), per second, for this jump once the vacancy is there, with the highest energy as E. The prefactor is assumed, so it may be a power of ten or two off. In our tests, larger cells changed such barriers by up to 7%, or by up to about 2.5 powers of ten at 105 °C.", "105 °C": {"r²SCAN": -0.2, "PBEsol": 0.6, "RPBE": 1.7}, "400 °C": {"r²SCAN": 5.8, "PBEsol": 6.3, "RPBE": 6.9}}}, "along the path, in r²SCAN": {"the atom's progress along the jump at each image, Å": [0.12, 0.37, 0.64, 0.93, 1.22, 1.51, 1.8, 2.08, 2.33], "energy at each image, eV": [0.0, 0.16, 0.52, 0.85, 0.98, 0.85, 0.52, 0.16, 0.0], "K in each stretch between images, µΩ·cm": [17, 17, 6, -10, -10, 6, 17, 17], "its nearest atoms in r²SCAN, Å": {"at the start": ["4 Mo at 2.53", "1 Si at 2.53", "4 Mo at 2.64"], "at the top": ["4 Mo at 2.38"]}, "the whole defect's resistivity, µΩ·cm per at.%": {"by our script, with Ziman's formula, along the jump": {"at the start": 18.8, "at the middle image": 19.1}, "at the start, as a mean over directions": {"by that formula": 16.7, "by the program's own solver, in r²SCAN": 16.5}}}, "series": ["The electrons' wind on the host atoms in conductors for wiring"], "structures, in r²SCAN": {"crystal": {"primitive vectors, Å": [[0.0, 0.0, -4.8957], [4.8207, -4.8207, -2.4479], [-4.8207, -4.8207, 2.4479]], "atoms, Å": ["Si 1.6124 -6.4331 -4.8957", "Si -1.6124 -6.4331 -2.4479", "Si 1.6124 -3.2083 -2.4479", "Si -1.6124 -3.2083 0", "Si 0 0 -3.6718", "Si 0 0 -1.2239", "Mo -2.6623 -5.5612 0", "Mo 2.6623 -4.0802 -4.8957", "Mo 0.7405 -7.483 -2.4479", "Mo -0.7405 -2.1584 -2.4479", "Mo 0.7405 -2.1584 -4.8957", "Mo 2.6623 -5.5612 -2.4479", "Mo -2.6623 -4.0802 -2.4479", "Mo -0.7405 -7.483 0", "Mo 0 -4.8207 -3.6718", "Mo 0 -4.8207 -1.2239"], "supercell, in primitive vectors": [[-1, 0, -2], [-1, 2, 0], [1, 1, -1]]}, "the jump's two sites, Å": [[-0.0, -0.0, -3.6718], [-0.0, -0.0, -6.1196]], "the atom and its nearest at the start, from its first site": ["Si 0 0 -0.121", "Si 0 0 2.407", "Mo -2.149 -0.719 -1.253", "Mo 0.721 -2.149 -1.254", "Mo 2.149 0.72 -1.253", "Mo -0.72 2.149 -1.252", "Mo 2.154 -0.734 1.218", "Mo -0.734 -2.155 1.218", "Mo 0.734 2.154 1.219", "Mo -2.155 0.734 1.219", "Si 1.608 3.196 -1.24", "Si -1.608 -3.196 -1.241", "Si -3.197 1.609 -1.239", "Si 3.197 -1.609 -1.241", "Si -1.61 3.205 1.199", "Si 1.61 -3.205 1.2", "Si 3.205 1.611 1.199", "Si -3.205 -1.611 1.2"], "the atom and its nearest at the top, from its first site": ["Si 0 0 -1.224", "Mo -2.257 -0.754 -1.224", "Mo 2.257 0.754 -1.224", "Mo 0.755 -2.257 -1.224", "Mo -0.755 2.257 -1.223", "Mo -2.155 0.731 -3.63", "Mo -0.732 -2.154 -3.631", "Mo 2.155 -0.731 1.182", "Mo -0.733 -2.154 1.182", "Mo 0.733 2.154 -3.63", "Mo 2.155 -0.731 -3.631", "Mo -2.155 0.731 1.183", "Mo 0.733 2.154 1.183", "Si 0 0 -4.771", "Si 0 0 2.323", "Si 1.62 3.205 -1.224", "Si -1.62 -3.205 -1.224", "Si -3.205 1.621 -1.223", "Si 3.205 -1.621 -1.225"]}, "run_times": ["r²SCAN relaxation of the perfect crystal (16 atoms): 90 s on 8 vCPUs (Intel Xeon).", "r²SCAN relaxations and nudged elastic band in the DFT code (127 atoms): 5,811 s on 16 vCPUs (Intel Xeon).", "r²SCAN single points along a jump, with their models in local orbitals, in the DFT code (127 atoms): 1,267 s on 32 vCPUs (AMD EPYC).", "PBEsol stresses of the perfect crystal, for its volume, in the DFT code (16 atoms): 232 s on 8 vCPUs (Intel Xeon).", "PBEsol single points along a jump, with their models in local orbitals, in the DFT code (127 atoms): 967 s on 32 vCPUs (AMD EPYC).", "RPBE stresses of the perfect crystal, for its volume, in the DFT code (16 atoms): 235 s on 8 vCPUs (Intel Xeon).", "RPBE single points along a jump, with their models in local orbitals, in the DFT code (127 atoms): 2,012 s on 32 vCPUs (AMD EPYC 9755).", "LAK stresses of the perfect crystal, for its volume, in the DFT code (16 atoms): 221 s on 8 vCPUs (AMD EPYC).", "LAK single points along a jump, with their models in local orbitals, in the DFT code (127 atoms): 1,152 s on 32 vCPUs (AMD EPYC).", "r²SCAN residual resistivity in the DFT code (127 atoms): 307 s on 16 vCPUs (AMD EPYC)."]}